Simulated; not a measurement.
{"formula": "LiNbO3", "space_group": "R3c", "property": "a dopant's or impurity's charge states, levels and formation energy", "of": {"defect": "Sb on Li's site"}, "series": ["Guests on Li's site in LiNbO3 (R3c)", "Sb on Li's site in different crystals"], "results": {"r²SCAN": {"method": {"name": "r²SCAN supercell at one k-point, searched from several starting structures in PBEsol, corrected for its size, and set against HSE06's band edges, with the energies of the states that are stable or nearly so from a larger supercell of 190 atoms", "program": "VASP 6.6.1 for the supercells and the alignment of the band edges, and our DFT code for the host's permittivities, gap in HSE06 and competing phases, with our own scripts for the search, the relaxations and the size correction", "known_error": "As it's run here, against 16 measured levels of s and p elements on a site (12 in Si or Ge), this method was 0.09 eV off on average, or 7% of the gap (34% at worst), where guessing mid-gap is 31% off. That passed our mark. It gave no value for 2 more. The tests of the method as it's run here weren't blind: the calculation, and our rules for which values count, were refined after results on those cases had been seen, though nothing was fitted to them. Formation energies were checked only for 8 interstitial 3d metals in Si, and were 0.43 eV (16%) from measured ones on average, and mostly too low.", "formation_energies": "They are VASP's, all raised by 0.01 eV, which is our DFT code's difference from it on single points at a charge of +4, each with its own elements. That is because VASP's PAW files here are lighter."}, "values": {"host_band_gap_in_HSE06_eV": 5.03, "stable_charges": [4, 2], "further_charges_may_be_stable": true, "transition_levels": [{"charges": "+4/+2", "above_valence_band_eV": 3.43, "below_conduction_band_eV": 1.6}], "formation_energy_with_fermi_level_at_valence_band_top_eV": {"+4": -11.86, "+3": -7.99, "+2": -5.01}, "formation_energy_with_fermi_level_in_mid_gap_eV": -1.8, "growth_for_these_energies": {"favours_the_defect": "most", "chemical_potentials_from_elements_at_0_K_eV": {"Sb": 0.0, "Li": -2.59}, "in_equilibrium_with": ["elemental Sb", "solid NbSbO₄ from the Materials Project", "solid LiNb₃O₈ from the Materials Project"]}, "capture_of_a_carrier": {"charge_before": 2, "captures": "hole", "zero_phonon_line_eV": 2.98, "relaxation_energy_eV": 1.13, "mean_phonon_energy_meV": 59, "huang_rhys_factor": 19.3, "classical_barrier_to_nonradiative_capture_eV": 0.75, "emission_peak_if_radiative_eV": 1.85, "emission_width_at_300_K_eV": 0.67}}, "bader_charges": {"method": "Bader's partition of r²SCAN's density in our DFT code, on VASP's structures and spins, in units of e. They are usually much smaller than formal charges.", "by_the_cell's_charge": {"+4": {"guest": 3.09, "atom_that_it_replaces": 0.91, "nearest_neighbours": [{"element": "O", "count": 6, "mean_charge": -1.3, "in_the_perfect_crystal": -1.26}]}, "+2": {"guest": 2.09, "atom_that_it_replaces": 0.91, "nearest_neighbours": [{"element": "O", "count": 6, "mean_charge": -1.28, "in_the_perfect_crystal": -1.26}]}}}, "second_code": {"method": "Our DFT code repeated the stable states in r²SCAN as single points on VASP's structures and spins, with its own PAW files and its own energies of the elements. It then searched each for a lower electronic state, with the spin free and the atoms held. The structures, the band edges, any change in a larger supercell and any hydrogen-like estimate are taken from the first calculation, so those aren't checked.", "levels_above_valence_band": {"(+4/+2)": {"VASP_eV": 3.43, "dft_eV": 3.4, "difference_as_percent_of_the_gap": -0.6}}, "formation_energy_from_the_elements_in_mid_gap": {"VASP_eV": 0.77, "dft_eV": 0.78, "difference_as_percent": 1.0}, "search_by_charge": {"+4": "It found no state more than 0.05 eV lower.", "+2": "It found no state more than 0.05 eV lower."}}}, "HSE06": {"method": {"name": "HSE06 supercell at one k-point, with the atoms relaxed from where r²SCAN left them after a search in PBEsol, and corrected for its size, with r²SCAN's changes of energy in a larger supercell of 190 atoms", "program": "Our DFT code, after the semilocal runs in VASP 6.6.1, with our own scripts for the search, the relaxations and the size correction", "known_error": "As it's run here, against 18 measured levels of s and p elements on a site (13 in Si or Ge), this method was 0.08 eV off on average, or 9% of the gap (36% at worst), and mostly too high, where guessing mid-gap is 32% off. That passed our mark. The tests of the method as it's run here weren't blind: the calculation, and our rules for which values count, were refined after results on those cases had been seen, though nothing was fitted to them."}, "values": {"host_band_gap_eV": 5.13, "stable_charges": null, "transition_levels": [{"charges": "+4/+2", "above_valence_band_eV": 3.42, "below_conduction_band_eV": 1.71}, {"charges": "+2/+1", "above_valence_band_eV": null, "below_conduction_band_eV": null}, {"charges": "+1/0", "above_valence_band_eV": null, "below_conduction_band_eV": null}]}}, "DD-RSH-CAM": {"method": {"name": "DD-RSH-CAM supercell at one k-point, with the atoms relaxed from where r²SCAN left them after a search in PBEsol, and corrected for its size, with r²SCAN's changes of energy in a larger supercell of 190 atoms", "program": "Our DFT code, after the semilocal runs in VASP 6.6.1, with our own scripts for the search, the relaxations and the size correction", "known_error": "As it's run here, against 16 measured levels of s and p elements on a site (13 in Si or Ge), this method was 0.10 eV off on average, or 10% of the gap (42% at worst), and mostly too high, where guessing mid-gap is 31% off. That passed our mark. It gave no value for 2 more. The tests of the method as it's run here weren't blind: the calculation, and our rules for which values count, were refined after results on those cases had been seen, though nothing was fitted to them."}, "values": {"host_band_gap_eV": 6.19, "stable_charges": null, "transition_levels": [{"charges": "+4/+2", "above_valence_band_eV": 4.2, "below_conduction_band_eV": 2.0}, {"charges": "+2/+1", "above_valence_band_eV": null, "below_conduction_band_eV": null}, {"charges": "+1/0", "above_valence_band_eV": null, "below_conduction_band_eV": null}]}}}, "agreement": "This defect has no settled list of stable charges in HSE06 or DD-RSH-CAM, so the functionals aren't compared on those, or on whether it has donor or acceptor levels. The one level that can be compared is (+4/+2): r²SCAN, HSE06 and DD-RSH-CAM put it 68%, 67% and 68% of the way up their gaps, and differ by 1% of the gap. Levels that aren't settled in HSE06 and DD-RSH-CAM are left out of this comparison, and may differ more. These results aren't independent: the hybrids start from r²SCAN's structures and spins, or from each other's, and try no other charge, and r²SCAN takes HSE06's band edges.", "formation_energy_from_the_elements_in_mid_gap": {"about": "The guest comes from its element at 0 K, and any atom that it replaces returns to its own, so no compound limits their chemical potentials. The Fermi level is in the middle of HSE06's gap, and each method has its own lowest charge there. The elements have r²SCAN's structures and magnetic orders in each method, but for weak moments and moves worth under 0.05 eV, and any change that r²SCAN found in a larger supercell is added in each. Unless it's noted otherwise, the r²SCAN and rev-vdW-DF2 values are VASP's, shifted by our DFT code's difference from it on single points in r²SCAN. The HSE06 value comes from the same code and supercells as its levels, with no dispersion forces. The rev-vdW-DF2 value comes from single points in VASP on r²SCAN's structures and spins, at each charge within 0.5 eV of the lowest in r²SCAN. HSE06's and rev-vdW-DF2's formation energies haven't been checked against measurements.", "r²SCAN": {"program": "VASP, shifted towards our DFT code", "charge": 4, "energy_eV": 0.78}, "HSE06": {"program": "our DFT code", "charge": 4, "energy_eV": 0.81, "by_charge_with_fermi_level_at_valence_band_top_eV": {"+4": -9.46, "+2": -2.61}}, "rev-vdW-DF2": {"program": "VASP, shifted towards our DFT code", "charge": 4, "energy_eV": 1.32}, "agreement": {"on_the_sign": "they agree", "spread_eV": 0.54, "spread_as_percent_of_the_mean_size": 56}}, "explaining_quantities": {"about": "These are for the first supercell, and the charges that came out stable, except those whose energy is only an estimate. Each functional relaxes from the last one's structure, and stops once it's predicted to gain under 8 meV more (16 in r²SCAN, after its first step), so distances may be a few hundredths of an Å off its own minimum, or still the last one's. One k-point can split bonds that should be equal, by as much as 6% for a soft centre in a narrow gap, and so a splitting of that size doesn't show a real distortion. A guest's move off its site may be false too. Orbitals are Kohn–Sham ones at the supercell's one k-point, which misses the band edges, and count from that functional's own valence-band top with no correction for the cell's charge, so they aren't transition levels. The nearest atoms needn't all be bonded.", "host_band_edges_on_r²SCAN's_structure_with_the_mean_potentials_aligned": {"r²SCAN": {"valence_band_top_eV": 0.0, "conduction_band_bottom_eV": 3.94}, "HSE06": {"valence_band_top_eV": -0.71, "conduction_band_bottom_eV": 4.32}}, "host_static_permittivity_in_r²SCAN_principal_values": [24.3, 39.6, 39.6], "r²SCAN": {"moments_and_shares": "within VASP's atomic spheres", "nearest_atoms_of_the_replaced_atom_Å": {"O": [2.03, 2.03, 2.03, 2.23, 2.23, 2.23]}, "by_charge": {"+4": {"nearest_atoms_Å": {"O": [1.95, 1.95, 1.96, 2.02, 2.03, 2.03]}, "guest_off_its_site_Å": 0.08, "largest_move_of_a_host_atom_Å": 0.21, "the_cell's_moment_μB": 0, "highest_filled_orbital": {"eV": -0.07, "percent_on_the_guest": 0}, "lowest_empty_orbital": {"eV": 3.56, "percent_on_the_guest": 0}}, "+2": {"nearest_atoms_Å": {"O": [2.21, 2.21, 2.21, 2.22, 2.22, 2.22]}, "guest_off_its_site_Å": 0.17, "largest_move_of_a_host_atom_Å": 0.25, "the_cell's_moment_μB": 0, "highest_filled_orbital": {"eV": 1.89, "percent_on_the_guest": 28}, "lowest_empty_orbital": {"eV": 3.75, "percent_on_the_guest": 0}}}}, "HSE06": {"moments_and_shares": "Hirshfeld's and Voronoi's, in our DFT code", "nearest_atoms_of_the_replaced_atom_Å": {"O": [2.06, 2.06, 2.06, 2.24, 2.25, 2.25]}, "by_charge": {"+4": {"is_settled": false, "nearest_atoms_Å": {"O": [1.96, 1.96, 1.96, 2.02, 2.02, 2.02]}, "guest_off_its_site_Å": 0.12, "largest_move_of_a_host_atom_Å": 0.2, "the_cell's_moment_μB": 0, "highest_filled_orbital": {"eV": -0.06, "percent_on_the_guest": 0}, "lowest_empty_orbital": {"eV": 4.84, "percent_on_the_guest": 1}}, "+2": {"is_settled": false, "nearest_atoms_Å": {"O": [2.19, 2.19, 2.2, 2.25, 2.27, 2.27]}, "guest_off_its_site_Å": 0.11, "largest_move_of_a_host_atom_Å": 0.24, "the_cell's_moment_μB": 0, "highest_filled_orbital": {"eV": 2.01, "percent_on_the_guest": 28}, "lowest_empty_orbital": {"eV": 5.03, "percent_on_the_guest": 0}}}}, "DD-RSH-CAM": {"moments_and_shares": "Hirshfeld's and Voronoi's, in our DFT code", "nearest_atoms_of_the_replaced_atom_Å": {"O": [2.08, 2.08, 2.08, 2.25, 2.26, 2.26]}, "by_charge": {"+4": {"is_settled": false, "nearest_atoms_Å": {"O": [1.95, 1.95, 1.95, 2.01, 2.01, 2.01]}, "guest_off_its_site_Å": 0.14, "largest_move_of_a_host_atom_Å": 0.2, "the_cell's_moment_μB": 0, "highest_filled_orbital": {"eV": -0.07, "percent_on_the_guest": 0}, "lowest_empty_orbital": {"eV": 5.89, "percent_on_the_guest": 0}}, "+2": {"is_settled": false, "nearest_atoms_Å": {"O": [2.15, 2.15, 2.16, 2.26, 2.28, 2.28]}, "guest_off_its_site_Å": 0.07, "largest_move_of_a_host_atom_Å": 0.23, "the_cell's_moment_μB": 0, "highest_filled_orbital": {"eV": 2.3, "percent_on_the_guest": 31}, "lowest_empty_orbital": {"eV": 6.06, "percent_on_the_guest": 0}}}}}, "structure": {"host": {"relaxed_in": "r²SCAN", "relaxed_by": "our DFT code", "cell": {"a": 5.138, "c": 13.884}, "sites": [["Li", "6a", 0, 0, 0], ["Nb", "6a", 0, 0, 0.2181], ["O", "18b", 0.0448, 0.3435, 0.2812]], "starting_structure": "a measured one from the Crystallography Open Database"}, "defect_in_r²SCAN": {"supercell_vectors_Å": [[-5.138, -8.899, 0.0], [-10.275, 0.0, 0.0], [-5.138, -2.966, -9.256]], "the_16_nearest_atoms_from_the_guest_by_charge_Å": {"+4": [["O", -0.92, 1.51, -0.84], ["O", 1.76, 0.04, -0.84], ["O", -0.85, -1.55, -0.84], ["O", 0.88, 1.21, 1.36], ["O", 0.62, -1.37, 1.36], ["O", -1.49, 0.14, 1.37], ["Nb", 0.0, 0.0, 3.07], ["Nb", -2.71, 1.63, 0.58], ["Nb", 2.77, 1.54, 0.58], ["Nb", -0.05, -3.17, 0.58], ["O", 1.55, -2.83, -0.8], ["O", 1.67, 2.77, -0.8], ["O", -3.23, 0.07, -0.81], ["Nb", -2.71, -1.45, -1.78], ["Nb", 2.61, -1.62, -1.79], ["Nb", 0.09, 3.08, -1.78]], "+2": [["O", -1.11, 1.81, -0.59], ["O", 0.91, 1.22, 1.6], ["O", -1.52, 0.17, 1.6], ["O", 0.61, -1.41, 1.6], ["O", 2.14, 0.06, -0.6], ["O", -1.02, -1.88, -0.59], ["Nb", 0.0, 0.0, 3.21], ["Nb", -2.68, 1.61, 0.85], ["Nb", 2.74, 1.52, 0.85], ["Nb", -0.06, -3.13, 0.85], ["O", 1.57, -2.81, -0.55], ["O", 1.65, 2.77, -0.55], ["O", 0.67, 1.53, -2.81], ["O", -3.23, 0.04, -0.56], ["O", 0.99, -1.35, -2.82], ["O", -1.66, -0.2, -2.82]]}}}, "notes": {"on all the methods": ["Charges from +4 to +2 were calculated, in a supercell of 80 atoms whose images lie 10.3 Å apart. There, at one mean-value k-point, away from Γ, VASP relaxed 25 defect structures with PBEsol, and then, with r²SCAN, the best at each charge that the defect held. A relaxation stops, often at its first step in the second functional, once it is predicted to gain under 4 meV more in the first or 8 meV in the second (16 after its first step), and that gain is counted. One that runs out of steps may have up to 50 meV left. The size correction (after Kumagai and Oba) uses a static permittivity of 24 to 40 by axis. Of the structures in PBEsol, 12 began from random distortions, at charges of +4, +3 and +2. Where PBEsol left other forms near the best there, the lowest few were relaxed in r²SCAN too. That stage found no clearly lower state that is counted.", "Only the nearest neighbours are listed, so longer bonds may be left out.", "Every value leaves out spin–orbit coupling, which in r²SCAN narrows the host's gap by 0.04 eV (1%).", "The host was relaxed with its symmetry kept. On a coarser k-mesh that both codes took, VASP's gap with the supercell's PAW files differs from our DFT code's in HSE06 by −0.108 eV (−2.2%), and in DD-RSH-CAM by −0.125 eV (−2.1%). The conduction-band bottom is set by our DFT code's gap, so depths below it from VASP's cells would change by as much against VASP's own.", "DD-RSH-CAM's share of exact exchange comes from the electronic permittivity in r²SCAN, and wasn't made self-consistent. Fitted to the screening in the random-phase approximation on r²SCAN's bands, its inverse range is 1.40 Å⁻¹.", "The search can still miss a lower structure. In 91 settled defects of a random sample, twelve further random starting structures at each charge that they held lowered the least energy at some Fermi level by over 0.1 eV in 11, in r²SCAN's first supercell. The median of those falls was 0.4 eV (17% of the gap), and the largest 1.9 eV. Counting unstable charges too, 27 of 424 states fell by over 0.1 eV. This record's values include no such further random structures.", "To scale any error here, 0.1 eV is 2% of this crystal's gap in HSE06. The tests and other runs of ours that the methods' notes cite mostly used earlier builds of the programs."], "on r²SCAN": ["Aligned by the mean electrostatic potential, HSE06's valence-band top lies 0.71 eV below r²SCAN's, and its conduction-band bottom 0.38 eV above r²SCAN's, whose gap is 3.94 eV with the supercell's settings. Unless it is said below, a deep level stays put while those edges move, so its depth changes by that edge's shift.", "With r²SCAN, VASP also relaxed the states that are stable or nearly so in a larger supercell, of 190 atoms whose images lie 13.7 Å apart, and corrected them likewise. That changed their energies by +0.06 eV at +4, +0.09 eV at +3 and +0.04 eV at +2. The results include those changes, while the structures and the relaxation that follows a capture are the first cell's. Any other charge takes the change of the nearest one that was repeated. Counting from the valence-band top, the first cell alone gave (+4/+2) at 3.44 eV; (+2/+1) not settled; (+1/0) not settled.", "The level (+4/+2) takes more than one electron at once (negative U), and there the charge +3 lies 0.45 eV higher. It isn't known whether the defect can turn negative.", "At a charge of +4, it has 6 O at 1.95 to 2.03 Å, where Li had 6 O at 2.05 to 2.24 Å. At a charge of +2, it has 6 O at 2.21 Å, where Li had 6 O at 2.05 to 2.24 Å.", "At a charge of +2 the defect can capture a hole from the valence-band top, which frees 2.98 eV. The atoms then move, by 2.2 amu^½ Å in mass-weighted distance, and give 1.13 eV to phonons, so the emission peaks at 1.85 eV. Of that relaxation, 0.39 eV is the correction for the cell's size, mostly for the ions' polarisation beyond it. The motion and its forces are only those within the cell. By the forces that set off that motion, the phonons' mean energy is 59 meV, and so the Huang–Rhys factor is 19. That makes the band 0.61 eV wide at half its height in the cold, and 0.67 eV at 300 K. The two states' parabolas cross 0.75 eV up, which is the classical barrier to capture without light. Any error in HSE06's gap passes into these energies. This capture is at the level (+3/+2), 2.98 eV above the valence-band top and 2.05 eV below the conduction-band bottom. That isn't among the levels above, since the state at a charge of +3 misses being stable by 0.45 eV where it comes nearest. In that state, with one unpaired electron and 64% of the atoms' spin on one Sb and three O, it has 6 O at 2.08 to 2.11 Å, where Li had 6 O at 2.05 to 2.24 Å. Stiff modes rule the phonons' mean energy, so the Huang–Rhys factor is a lower bound. The hole is taken from its band's edge, though by this method it first traps itself in this crystal, by 0.74 eV, which would lower the zero-phonon line by as much. In our tests of an earlier version of this method in GaN, emission peaks were 0.15 to 0.9 eV too low, or 4 to 26% of its gap.", "These further numbers aren't settled. With a calculated band mass of 1.1 free-electron masses, a hydrogen-like model would bind the electron at a charge of +1 by roughly 0.053 eV.", "Whether a charge more negative than +2 is stable isn't known, since that turns on an energy that this method can't give.", "These numbers aren't settled, and are only for information. With the Fermi level at the valence-band top, the formation energy came out at −0.03 eV or less at a charge of +1 and 4.99 eV or less at 0. A bound isn't a run's energy, but that of the next charge with a weakly bound carrier added.", "O₂ is taken as no richer than at 1000 K and 1 bar, and all else is at 0 K. With the Fermi level less than 2.97 eV above the valence-band top its energy is below zero, so it would form until it had pushed the Fermi level back.", "The size correction reaches 1.9 eV in the first supercell, so the energy at a charge of +4 is less sure. In such a compound of Nb, HSE06's gap may be too wide as well as too narrow, and the levels' depths err with it. The edges' error also passes into the formation energies of charged states, and of those with a shallow or localised carrier.", "The chemical potentials rest on energies at 0 K in r²SCAN, by our DFT code, of the elements, the host and any competing phases, each relaxed within its symmetry and searched for lower magnetic states in small cells. Those phases were picked from lists of known and predicted crystals by earlier calculations and learned potentials' estimates, so one may have been missed. Unmeasured cells that seem to be only the host with a little of the guest weren't counted."], "on HSE06": ["Our DFT code then relaxed the perfect cell and three of the defect's structures in HSE06, on the same lattice. The perfect cell's atoms moved by up to 0.06 Å, which gained 0.96 eV, and the defect's structures were given the same moves beforehand. The valence-band top and the gap of 5.13 eV are HSE06's by our DFT code for the crystal's own cell, whose atoms were relaxed likewise, but on a k-mesh and with its symmetry kept. That widened the gap by 0.10 eV.", "The study in r²SCAN has these doubts. Whether a charge more negative than +2 is stable isn't known, since that turns on an energy that this method can't give. The hybrid started only from its structures, so a level beside a charge of +1 and 0 isn't settled here either.", "At each structure's end our DFT code searched for a lower electronic state, with the net spin free. The atoms were held in that search, so it can miss a state that is lower only once they have moved. For the states that count it found none more than 0.03 eV lower.", "With r²SCAN, VASP also relaxed the states that are stable or nearly so in a larger supercell, of 190 atoms whose images lie 13.7 Å apart, and corrected them likewise. That changed their energies by +0.06 eV at +4, +0.09 eV at +3 and +0.04 eV at +2. HSE06 wasn't run in that cell, and its energies at those charges are given the same changes. Any other charge takes the change of the nearest one that was repeated.", "As the Fermi level rises through the gap, the defect's charge seems to go from +4 to +2, then +1, then 0. (+4/+2) lies 3.42 eV above the valence-band top and 1.71 eV below the conduction-band bottom. It takes more than one electron at once (negative U), and there the charge +3 lies 0.56 eV higher. (+2/+1) isn't settled: at a charge of +1, its electron might trap itself in so polar a crystal, and no distortion that would trap it was calculated. (+1/0) isn't settled: at a charge of +1, its electron might trap itself in so polar a crystal, and no distortion that would trap it was calculated. It isn't known whether the defect can turn negative.", "Counting from the valence-band top, the study from r²SCAN's energies, in HSE06's gap of 5.03 eV on r²SCAN's structure, has (+4/+2) at 3.43 eV; (+2/+1) not settled; (+1/0) not settled. Not all of that study's levels are settled.", "At a charge of +4, it has 6 O at 1.96 to 2.02 Å, where Li had 6 O at 2.09 to 2.26 Å. At a charge of +2, it has 6 O at 2.19 to 2.27 Å, where Li had 6 O at 2.09 to 2.26 Å.", "The defect's own relaxation in HSE06 gained 0.11 eV at +4, 0.07 eV at +3 and 0.06 eV at +2.", "In such a compound of Nb, HSE06's gap may be too wide as well as too narrow, and the levels' depths err with it."], "on DD-RSH-CAM": ["Our DFT code then relaxed the perfect cell and three of the defect's structures in DD-RSH-CAM, on the same lattice. The perfect cell's atoms moved by up to 0.08 Å, which gained 1.75 eV, and the defect's structures were given the same moves beforehand. The valence-band top and the gap of 6.19 eV are DD-RSH-CAM's by our DFT code for the crystal's own cell, whose atoms were relaxed likewise, but on a k-mesh and with its symmetry kept. That widened the gap by 0.16 eV. DD-RSH-CAM's share of exact exchange falls from 100% at short range to 20% at long range, which is the inverse of the crystal's electronic permittivity, and is half way between at 0.3 Å. Where a band edge is made of d levels whose shell isn't full, DD-RSH-CAM's gap can be far too wide: by 1 to 3 eV in the monoxides from MnO to NiO (Liu et al., 2020, J. Phys.: Condens. Matter 32, 015502). In our tests it is 0.7 eV too wide in TiO₂, whose shell is empty, and in LiCoO₂, whose cobalt has no moment, it is 6.5 eV where HSE06 gives 4.2.", "The study in r²SCAN has these doubts. Whether a charge more negative than +2 is stable isn't known, since that turns on an energy that this method can't give. The hybrid started only from its structures, so a level beside a charge of +1 and 0 isn't settled here either.", "At each structure's end our DFT code searched for a lower electronic state, with the net spin free. The atoms were held in that search, so it can miss a state that is lower only once they have moved. For the states that count it found none more than 0.03 eV lower.", "With r²SCAN, VASP also relaxed the states that are stable or nearly so in a larger supercell, of 190 atoms whose images lie 13.7 Å apart, and corrected them likewise. That changed their energies by +0.06 eV at +4, +0.09 eV at +3 and +0.04 eV at +2. DD-RSH-CAM wasn't run in that cell, and its energies at those charges are given the same changes. Any other charge takes the change of the nearest one that was repeated.", "As the Fermi level rises through the gap, the defect's charge seems to go from +4 to +2, then +1, then 0. (+4/+2) lies 4.20 eV above the valence-band top and 2.00 eV below the conduction-band bottom. It takes more than one electron at once (negative U), and there the charge +3 lies 0.59 eV higher. (+2/+1) isn't settled: at a charge of +1, its electron might trap itself in so polar a crystal, and no distortion that would trap it was calculated. (+1/0) isn't settled: at a charge of +1, its electron might trap itself in so polar a crystal, and no distortion that would trap it was calculated. It isn't known whether the defect can turn negative.", "Counting from the valence-band top, the study from r²SCAN's energies, in HSE06's gap of 5.0 eV, has (+4/+2) at 3.43 eV; (+2/+1) not settled; (+1/0) not settled. That puts (+4/+2) 1.60 eV below HSE06's conduction-band bottom. Not all of that study's levels are settled.", "At a charge of +4, it has 6 O at 1.95 to 2.01 Å, where Li had 6 O at 2.10 to 2.27 Å. At a charge of +2, it has 6 O at 2.15 to 2.28 Å, where Li had 6 O at 2.10 to 2.27 Å.", "The defect's own relaxation in DD-RSH-CAM gained 0.27 eV at +4, 0.16 eV at +3 and 0.15 eV at +2."]}, "run_times": ["HSE06 single point, with a search for lower states, in our DFT code (80 atoms): 359 s on 8 vCPUs (AMD EPYC).", "HSE06 relaxation, with a search for lower states, in our DFT code, 4 runs (80 atoms): 281 to 1,405 s each on 8 vCPUs (AMD EPYC, Intel Xeon).", "HSE06 band edges of the host in our DFT code (10 atoms): 14 s on 16 vCPUs (AMD EPYC).", "HSE06 relaxation of the host's own cell in our DFT code (10 atoms): 31 s on 8 vCPUs (AMD EPYC).", "HSE06 band edges of the host in our DFT code (10 atoms): 104 s on 8 vCPUs (Intel Xeon).", "DD-RSH-CAM single point, with a search for lower states, in our DFT code (80 atoms): 384 s on 8 vCPUs (AMD EPYC).", "DD-RSH-CAM relaxation, with a search for lower states, in our DFT code, 4 runs (80 atoms): 386 to 3,385 s each on 8 vCPUs (AMD EPYC, Intel Xeon).", "DD-RSH-CAM band edges of the host in our DFT code (10 atoms): 30 s on 16 vCPUs (AMD EPYC).", "DD-RSH-CAM relaxation of the host's own cell in our DFT code (10 atoms): 57 s on 8 vCPUs (AMD EPYC).", "DD-RSH-CAM band edges of the host in our DFT code (10 atoms): 84 s on 8 vCPUs (Intel Xeon).", "HSE06 single point of a reference in our DFT code, 2 runs (1 to 2 atoms): 10 to 36 s each on 8 vCPUs (AMD EPYC).", "r²SCAN single point, with a search for lower states, in our DFT code, 3 runs (80 atoms): 29 to 158 s each on 8 vCPUs (AMD EPYC, Intel Xeon).", "r²SCAN single point of a reference in our DFT code, 2 runs (1 to 2 atoms): 3 to 5 s each on 8 vCPUs (AMD EPYC)."]}